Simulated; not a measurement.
{"material": "amorphous B₅₈Si₂₀Al₁₆P₆ oxide", "family": "silicate glasses and oxynitrides", "design": {"base": "B", "second": "Si", "second_percent": 20, "third": "Al", "third_percent": 16, "fourth": "P", "fourth_percent": 6, "nitrogen": 0}, "nominal_atomic_percent": {"Al": 6.02, "B": 21.8, "O": 62.41, "P": 2.26, "Si": 7.52}, "method": "One cell of this glass, which learned potentials quenched from the melt and DFT then relaxed. One cell's values scatter about the glass's. Springs kept the hot anions from pairing. So fast a quench leaves more disorder than a real glass has, and the composition may really crystallise or unmix. VASP then calculated the cells in r²SCAN+rVV10 at one k-point, without spin. A cell counts as relaxed if no force is over 0.15 eV/Å. A learned potential proposes how the ions follow a strain or a field, and directions in which it slides are pinned. That can leave one cell's modulus a fifth too high. The moduli are Voigt's averages, an upper bound. Neighbours are counted within 1.32 times the cation's usual distance to its three nearest anions, and their means are over the cations. The mean bond length averages each kind of bond's median. The formation energy is from the elements' crystals and molecules, whose runs had their own cutoff and k-meshes, with no correction. The electrons' responses are plain r²SCAN's. The spectrum is of independent electrons on a finer mesh, with the empty bands raised by HSE06's shift. Tauc's line is fitted where α is 30,000 to 200,000 per cm, and no gap is given where it ends well below the cells' lowest transitions. The index is at 633 nm, from ε∞ in a finite field, with that spectrum's dispersion.", "check_against_measurements": {"summary": "Against measurements on dense films and bulk glasses of oxides and oxynitrides, this method's mean error, and its root-mean-square error in a change, were: density 1% low and 5% (45 cases); Young's modulus 18% low and 21% (29 cases); index 1% high and 3% (34 cases); dielectric constant κ 3% low and 37% (76 cases); Tauc gap 13% low and 23% (31 cases, and 1 with no value). Over amorphous materials of all sorts, they were 1% high and 2% for 50 bond lengths, and 1% high and 13% for 53 coordination numbers. No formation energy or thermal conductivity was compared.", "properties": {"density": {"bar": "met", "least_change_taken_as_resolved": "12%"}, "Young's modulus": {"bar": "missed, with an error in a change of 21% (23% among films), against a bar of 11% and 64% for predicting no change", "least_change_taken_as_resolved": "26%"}, "refractive index": {"bar": "missed, with an error in a change of 4.1% among films, against a bar of 3.5% and 19% for predicting no change", "least_change_taken_as_resolved": "7%"}, "dielectric constant κ": {"bar": "missed, with an error in a change of 37% (45% among films), against a bar of 15% and 90% for predicting no change", "least_change_taken_as_resolved": "57%"}, "Tauc gap": {"bar": "missed, with an error in a change of 23%, against a bar of 9% and 39% for predicting no change", "least_change_taken_as_resolved": "26%"}, "mean bond length": {"bar": "missed, with an error in a change of 2.7% among films, against a bar of 2% and 22% for predicting no change", "least_change_taken_as_resolved": "4%"}, "mean coordination number": {"bar": "missed, with an error in a change of 13% (15% among films), against a bar of 10% and 69% for predicting no change", "least_change_taken_as_resolved": "17%"}}}, "atoms_in_the_cell": {"Al": 6, "B": 22, "O": 63, "P": 2, "Si": 8}, "density_g_per_cm3": 1.975, "youngs_modulus_gpa": 36.302, "mean_coordination": 3.5, "mean_bond_length_angstrom": 1.518, "formation_energy_ev_per_atom": -2.708, "bulk_modulus_gpa": 28.211, "shear_modulus_gpa": 14.119, "failures": [], "structure_from_the_learned_potential": {"cubic_cell_side_angstrom": 11.285, "positions_angstrom": {"Al": [[1.659, 3.272, 3.576], [6.05, 9.111, 3.036], [3.508, 1.386, 8.669], [3.449, 4.085, 1.629], [6.69, 0.597, 4.577], [3.985, 7.307, 4.502]], "B": [[0.036, 7.22, 6.53], [0.092, 5.456, 10.576], [5.073, 6.47, 2.054], [1.197, 0.982, 7.044], [6.658, 7.767, 0.709], [8.681, 10.179, 3.566], [6.431, 3.501, 4.862], [1.96, 6.958, 11.136], [2.374, 5.327, 5.329], [8.764, 1.982, 5.09], [5.681, 5.253, 8.969], [9.123, 10.871, 5.864], [10.384, 10.038, 10.148], [10.649, 2.726, 6.553], [3.459, 8.962, 10.591], [4.262, 5.559, 6.738], [11.128, 6.867, 4.047], [10.483, 1.662, 3.136], [6.385, 5.846, 5.809], [4.23, 3.722, 10.145], [4.731, 0.276, 2.36], [4.566, 2.46, 3.637]], "O": [[0.219, 6.443, 7.627], [9.242, 9.544, 2.489], [11.106, 3.778, 7.288], [0.1, 8.566, 6.582], [6.935, 8.671, 1.649], [2.307, 1.605, 7.408], [1.858, 6.718, 1.211], [4.983, 6.148, 5.596], [11.256, 5.873, 3.131], [5.433, 11.022, 5.501], [10.528, 7.825, 1.156], [9.41, 2.825, 5.958], [3.908, 8.898, 5.293], [5.452, 9.194, 7.214], [4.176, 2.918, 9.091], [3.385, 2.78, 3.015], [9.103, 5.495, 7.58], [5.847, 6.672, 0.965], [2.827, 0.757, 10.13], [8.217, 0.644, 5.726], [10.433, 0.978, 1.933], [6.937, 5.759, 9.003], [4.799, 0.254, 8.277], [2.529, 6.402, 4.496], [7.233, 2.393, 4.755], [6.829, 10.021, 9.206], [4.459, 5.298, 2.299], [1.084, 10.887, 7.178], [8.363, 7.933, 8.48], [3.556, 3.547, 0.041], [11.095, 5.1, 0.578], [0.071, 1.57, 6.461], [11.025, 10.883, 11.008], [4.829, 10.311, 2.748], [1.736, 4.332, 2.132], [5.255, 1.284, 3.335], [0.362, 9.926, 2.103], [6.293, 8.788, 4.83], [7.148, 7.877, 10.733], [6.908, 4.695, 5.294], [1.116, 6.321, 10.269], [9.097, 9.689, 10.388], [9.709, 10.586, 7.035], [5.107, 3.348, 4.52], [10.996, 8.181, 3.658], [9.38, 10.14, 4.74], [4.931, 7.507, 3.018], [0.335, 2.227, 3.571], [2.956, 7.696, 10.598], [9.299, 1.669, 3.825], [2.953, 5.414, 6.621], [5.071, 4.839, 10.081], [1.81, 4.17, 5.006], [3.067, 9.852, 0.259], [4.235, 0.77, 1.215], [7.104, 6.712, 6.518], [4.364, 9.239, 9.608], [5.085, 5.186, 7.709], [1.685, 0.641, 1.198], [10.653, 4.896, 9.587], [11.047, 9.587, 9.041], [7.4, 10.667, 3.449], [11.068, 6.548, 5.355]], "P": [[10.603, 8.785, 2.26], [5.262, 9.513, 5.72]], "Si": [[7.868, 8.89, 9.72], [0.768, 5.627, 1.759], [11.14, 9.897, 7.463], [0.209, 0.018, 1.198], [7.899, 6.486, 7.931], [10.619, 5.131, 7.991], [2.977, 0.205, 0.296], [5.32, 10.104, 8.634]]}}, "structure_relaxed_by_dft": {"cubic_cell_side_angstrom": 11.252, "positions_angstrom": {"Al": [[1.663, 3.2, 3.549], [6.096, 9.025, 3.036], [3.526, 1.442, 8.578], [3.425, 4.019, 1.603], [6.687, 0.558, 4.537], [3.947, 7.26, 4.497]], "B": [[0.059, 7.212, 6.512], [0.087, 5.413, 10.525], [4.994, 6.433, 2.03], [1.206, 0.995, 7.017], [6.623, 7.705, 0.722], [8.707, 10.105, 3.572], [6.364, 3.442, 4.893], [1.974, 6.907, 11.064], [2.352, 5.274, 5.319], [8.719, 1.955, 5.084], [5.608, 5.393, 9.07], [9.11, 10.804, 5.881], [10.358, 9.976, 10.135], [10.619, 2.72, 6.518], [3.406, 8.977, 10.53], [4.119, 5.729, 6.874], [11.162, 6.86, 4.029], [10.425, 1.65, 3.122], [6.299, 5.821, 5.827], [4.235, 3.706, 10.114], [4.774, 0.229, 2.275], [4.559, 2.389, 3.59]], "O": [[0.208, 6.441, 7.617], [9.308, 9.51, 2.495], [11.087, 3.776, 7.24], [0.16, 8.558, 6.557], [7.059, 8.428, 1.762], [2.327, 1.637, 7.32], [1.911, 6.639, 1.177], [4.904, 6.128, 5.661], [11.244, 5.869, 3.103], [5.402, 10.972, 5.436], [10.647, 7.873, 1.134], [9.373, 2.809, 5.936], [3.874, 8.868, 5.254], [5.394, 9.182, 7.183], [4.174, 2.994, 8.984], [3.375, 2.694, 2.965], [9.074, 5.49, 7.517], [5.677, 6.706, 0.891], [2.851, 0.8, 10.033], [8.191, 0.601, 5.721], [10.385, 1.012, 1.891], [6.928, 5.694, 8.966], [4.815, 0.308, 8.197], [2.492, 6.359, 4.483], [7.189, 2.352, 4.767], [6.814, 10.021, 9.145], [4.426, 5.238, 2.277], [1.095, 10.877, 7.234], [8.324, 7.906, 8.462], [3.528, 3.471, 0.014], [11.053, 5.086, 0.571], [0.069, 1.557, 6.427], [11.002, 10.836, 10.979], [4.909, 10.218, 2.616], [1.721, 4.268, 2.114], [5.28, 1.231, 3.268], [0.434, 9.986, 2.129], [6.265, 8.729, 4.833], [7.056, 7.911, 10.701], [6.801, 4.634, 5.374], [1.139, 6.242, 10.208], [9.062, 9.652, 10.371], [9.694, 10.534, 7.058], [5.056, 3.271, 4.502], [11.103, 8.184, 3.636], [9.381, 10.064, 4.762], [4.911, 7.441, 3.031], [0.311, 2.196, 3.582], [2.916, 7.706, 10.522], [9.239, 1.63, 3.811], [2.855, 5.413, 6.636], [5.125, 4.782, 10.158], [1.852, 4.094, 4.974], [2.967, 9.865, 0.218], [4.251, 0.749, 1.15], [7.035, 6.687, 6.516], [4.342, 9.286, 9.586], [4.774, 5.744, 8.016], [1.682, 0.744, 1.134], [10.584, 4.875, 9.548], [11.022, 9.493, 9.04], [7.415, 10.573, 3.439], [11.058, 6.535, 5.334]], "P": [[10.689, 8.805, 2.261], [5.224, 9.474, 5.689]], "Si": [[7.827, 8.881, 9.685], [0.788, 5.584, 1.741], [11.136, 9.854, 7.475], [0.225, 0.073, 1.174], [7.868, 6.46, 7.905], [10.582, 5.117, 7.951], [2.961, 0.254, 0.238], [5.298, 10.115, 8.588]]}}, "run_times": ["melt and quench on the learned potential PET-MAD-S 1.6 (with VASP's single points, to correct its pressure), 6 runs (98 to 101 atoms): 3,365 to 6,666 s each on 4 vCPUs (AMD EPYC, Intel Xeon).", "r²SCAN+rVV10 relaxation in VASP, 6 runs (98 to 101 atoms): 336 to 2,295 s each on 16 vCPUs (AMD EPYC, Intel Xeon).", "r²SCAN response to a field in VASP, 4 runs (98 to 101 atoms): 1,276 to 1,841 s each on 16 vCPUs (AMD EPYC).", "r²SCAN+rVV10 force constants in VASP, 4 runs (98 to 101 atoms): 421 to 746 s each on 16 vCPUs (AMD EPYC, Intel Xeon).", "r²SCAN+rVV10 elastic constants in VASP, 6 runs (98 to 101 atoms): 713 to 2,201 s each on 16 vCPUs (AMD EPYC).", "HSE06 levels in VASP, 4 runs (98 to 101 atoms): 115 to 181 s each on 16 vCPUs (AMD EPYC, Intel Xeon).", "r²SCAN optical spectrum in VASP, 4 runs (98 to 101 atoms): 588 to 1,001 s each on 16 vCPUs (AMD EPYC).", "r²SCAN response to a field in VASP (again, by damped steps, as the Born charges had missed their sum rule), 2 runs (98 to 101 atoms): 1,782 to 2,513 s each on 16 vCPUs (AMD EPYC)."]}